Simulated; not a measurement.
{"material": "amorphous SiO₂/largely crystalline HfO₂ with an oxide layer of 75% Ho and 25% U", "family": "dipole layers between amorphous silica and largely crystalline hafnia", "design": {"dopant": "U", "codopant": "Ho", "share": 75}, "added_cations_1e14_per_cm2": {"Ho": 5.44, "U": 1.81}, "method": "Learned potentials made this structure. NEP89 quenched the two films, and PET-MAD relaxed them, and then, with every mass set to 25 u, melted the middle of the stack at 5000 K, held it at 3200 K for 4.5 ps, cooled it to 1400 K in 9 ps and then to 100 K, and relaxed it. r²SCAN in our DFT code at 500 eV (PAW, Γ point, dipole correction) then relaxed it for up to 12 steps, towards 0.12 eV/Å. Atoms tagged 0 stayed where the potentials put them, and those tagged 2 moved as one body. The undoped stacks' and crystalline oxides' values were calculated beforehand in our DFT code, with the same PAW files. A threshold shift is the vacuum step of a blank, which is the same stack with a layer of HfO₂, less this stack's. The learned potential is poor for open 4f shells, so it melted Y in place of Ho, and only the DFT relaxation tells the two apart. There Ho is trivalent, with its 4f electrons held in the core, so their levels are left out of the gap.", "check_against_measurements": "This method missed its check: for six elements, differences between mean shifts were 0.32 V off, where 0.25 was allowed and predicting no change gives 0.44. That supports a large change's direction, and not its size. The other quantities are unchecked. No measured shift was compared for Ho. No measured shift was compared for U.", "limits": "There is no silicon channel, gate metal or fixed charge, and the layer was put at the interface by hand. The potentials have no explicit long-range electrostatics. PET-MAD's energies favour large dipoles more than r²SCAN's do, so it probably exaggerates differences between layers. The slab's free faces can set its gap. The melt's height is fixed by an assumed volume for each oxide, which the added thickness mostly repeats.", "note": "This is one small glass. Its step scatters from glass to glass by 0.6 to 1.2 V, depending on the layer, so only the mean of many is a prediction. A state's shares are as our DFT code divides it among the atoms, and another division would give other shares.", "caution": "Some of these results are doubtful; see the notes after them.", "zero_of_the_shifts": "The blank only adds HfO₂ to HfO₂, which should shift nothing, yet its vacuum step lies 0.26 ± 0.05 V from that of the stack with no layer, for an unknown cause. So the zero of these shifts is unsure by about that much, and those from the blank were mostly more negative than the measured ones. This layer's mean shift is negative from the blank and positive from the stack with no layer, so the calculation doesn't show which way it moves a threshold.", "threshold_shift_of_all_cells_V": {"mean": -0.225, "standard_error": 0.073, "cells": 126, "mean_from_the_stack_with_no_layer": 0.042}, "r2SCAN": {"vacuum_step_hafnia_less_silica_eV": -1.709, "slab_gap_eV": 1.858, "highest_filled_state_shares": {"Si": 0.02, "O": 0.94, "Hf": 0.01, "Ho": 0.01, "U": 0.02}, "lowest_empty_state_shares": {"Si": 0.0, "O": 0.13, "Hf": 0.0, "Ho": 0.0, "U": 0.86}, "threshold_shift_V": 0.108, "largest_force_left_eV_per_angstrom": 0.105, "dopants": {"Ho": {"effective_coordination_number": 5.27, "oxygen_bond_angstrom": 2.24, "share_of_its_oxygens_on_Si": 0.59, "share_of_its_oxygens_on_Hf": 0.48}, "U": {"effective_coordination_number": 5.08, "oxygen_bond_angstrom": 2.076, "share_of_its_oxygens_on_Si": 0.08, "share_of_its_oxygens_on_Hf": 0.83}}, "Si_O_Si_bridges": 40, "oxygens_on_one_Si": 16, "O_O_bonds": 0}, "structure_from_the_learned_potentials": {"cell_angstrom": [10.5, 10.5, 29.0], "elements": "Si Si Si Si O Si O O O O O O O O Si O Si O O O O Si Si O Si O Si Si O Si O Si O O Si O O Si Si O Si O O O Si O Si O O O O O O O O Si O O O Si O O O O O O Si O O O Si O O O O Hf Hf Hf O O Hf O Hf O Hf O O Hf O O Hf Hf O O Hf Hf O O Hf Hf O O O O Hf O O Hf O Hf O O Hf O O O O O O O Hf O O O O Hf Hf O O O O O Hf Hf O O O O O O O O Hf Hf O Ho O O O O O U O Ho Ho O O Ho U O O O O O O Ho Ho", "tags": "10110101010010101001100110010000001010010001110011011111001011010101111012222222211112211112212111111122111221212121221211121121221112221212222211111111111111111111111", "positions_angstrom": [[3.535, 2.212, 11.604], [0.029, 0.477, 6.027], [5.898, 5.24, 14.057], [1.341, 1.103, 9.689], [0.359, 4.674, 5.387], [9.26, 2.615, 10.843], [9.82, 3.483, 7.409], [8.323, 1.385, 11.53], [0.684, 6.24, 7.597], [6.911, 9.745, 11.892], [0.181, 1.954, 5.375], [3.672, 9.9, 7.679], [9.836, 7.763, 9.819], [10.15, 7.222, 5.398], [4.316, 4.074, 9.265], [7.643, 7.976, 5.476], [10.218, 6.388, 8.938], [6.54, 6.491, 7.274], [8.519, 3.264, 5.107], [4.312, 5.363, 14.179], [3.929, 9.599, 10.395], [5.299, 6.483, 8.286], [2.772, 0.63, 7.077], [5.224, 3.757, 17.727], [8.219, 10.293, 11.107], [7.267, 3.893, 7.329], [9.726, 9.904, 8.547], [2.334, 6.223, 10.033], [4.418, 3.445, 7.778], [9.18, 8.419, 5.903], [9.658, 9.838, 5.227], [4.358, 3.107, 6.208], [4.987, 6.878, 5.196], [2.139, 1.494, 8.305], [2.246, 7.271, 12.745], [1.559, 10.446, 6.235], [5.416, 2.414, 15.205], [0.732, 6.16, 5.967], [6.57, 6.749, 5.686], [5.174, 7.98, 8.864], [3.713, 6.039, 5.858], [9.44, 8.628, 7.522], [3.912, 6.239, 7.462], [4.418, 2.969, 10.426], [3.778, 8.834, 9.013], [9.79, 9.805, 17.694], [8.556, 4.02, 8.284], [9.779, 0.637, 7.471], [2.817, 3.154, 12.653], [9.208, 6.986, 12.382], [2.232, 6.563, 5.465], [0.081, 2.032, 10.117], [5.445, 5.275, 9.362], [9.423, 9.446, 11.79], [8.333, 3.204, 9.641], [10.062, 7.979, 11.451], [7.074, 5.351, 5.036], [8.817, 5.601, 8.607], [9.501, 3.652, 12.003], [9.993, 3.36, 5.798], [0.741, 5.832, 10.086], [2.408, 1.239, 10.891], [3.708, 4.437, 5.51], [0.637, 10.12, 9.389], [3.584, 1.677, 6.119], [6.658, 3.973, 13.29], [7.146, 3.866, 5.704], [2.915, 4.848, 9.441], [2.616, 7.642, 9.236], [8.424, 10.167, 9.506], [1.129, 1.952, 16.96], [5.812, 2.971, 5.474], [0.337, 2.76, 19.962], [0.687, 6.715, 23.911], [7.69, 6.714, 23.904], [4.19, 0.096, 22.434], [5.939, 2.76, 23.534], [7.689, 0.098, 22.435], [5.939, 4.231, 22.142], [9.441, 6.759, 21.949], [9.438, 2.76, 23.541], [10.074, 2.357, 17.402], [5.705, 9.708, 16.538], [8.549, 5.028, 19.979], [8.073, 9.412, 18.614], [5.94, 6.758, 21.949], [9.44, 4.231, 22.15], [0.048, 6.318, 15.86], [3.336, 8.268, 13.445], [4.188, 5.908, 20.23], [9.69, 6.664, 19.745], [7.69, 5.346, 22.431], [7.685, 3.908, 23.962], [1.333, 7.915, 16.091], [0.69, 5.348, 22.437], [3.964, 5.227, 18.241], [6.557, 5.052, 15.603], [0.75, 8.338, 19.496], [7.46, 6.248, 16.958], [2.256, 2.268, 19.932], [9.6, 6.394, 17.687], [7.277, 2.356, 19.015], [2.436, 1.511, 21.952], [2.438, 9.484, 22.15], [9.051, 3.281, 19.065], [7.876, 7.732, 19.743], [4.003, 8.511, 20.42], [0.687, 0.098, 22.437], [5.941, 1.508, 21.951], [5.647, 7.539, 19.932], [2.435, 6.762, 21.953], [4.666, 1.278, 12.38], [4.189, 5.346, 22.433], [6.678, 6.53, 13.449], [4.191, 6.713, 23.907], [8.01, 2.136, 15.299], [9.438, 9.482, 22.145], [4.19, 3.905, 23.96], [2.023, 3.01, 16.238], [5.94, 9.48, 22.145], [5.836, 0.878, 19.477], [7.623, 0.046, 20.247], [0.877, 5.783, 20.321], [0.689, 1.465, 23.912], [8.088, 4.244, 17.445], [9.251, 0.589, 16.087], [2.439, 2.76, 23.537], [5.869, 6.327, 18.292], [7.688, 9.156, 23.962], [0.686, 9.158, 23.962], [6.018, 9.969, 14.542], [5.252, 7.547, 15.835], [2.422, 7.362, 20.022], [2.438, 8.01, 23.538], [4.19, 9.155, 23.961], [0.689, 3.908, 23.964], [0.008, 4.676, 14.849], [7.689, 1.465, 23.911], [7.36, 8.309, 16.948], [4.188, 1.463, 23.906], [2.439, 4.232, 22.148], [9.438, 1.511, 21.955], [5.94, 8.008, 23.534], [9.438, 8.009, 23.535], [5.23, 1.038, 17.554], [8.758, 5.057, 13.388], [0.829, 0.618, 16.041], [8.981, 9.99, 14.579], [3.593, 9.365, 16.485], [3.08, 7.189, 18.147], [1.869, 1.196, 18.269], [3.352, 7.434, 15.702], [2.912, 6.384, 11.556], [4.713, 9.621, 12.315], [2.385, 4.177, 14.455], [1.718, 6.407, 14.02], [5.879, 9.348, 18.784], [1.47, 9.542, 17.626], [6.58, 2.794, 16.722], [7.494, 0.341, 17.143], [8.787, 6.773, 15.183], [1.084, 8.102, 11.975], [2.921, 5.514, 16.393], [2.939, 3.85, 19.151], [4.03, 0.937, 20.259], [7.823, 8.422, 13.772], [6.6, 1.744, 13.499]]}, "structure_after_r2SCAN": {"cell_angstrom": [10.5, 10.5, 29.0], "elements": "Si Si Si Si O Si O O O O O O O O Si O Si O O O O Si Si O Si O Si Si O Si O Si O O Si O O Si Si O Si O O O Si O Si O O O O O O O O Si O O O Si O O O O O O Si O O O Si O O O O Hf Hf Hf O O Hf O Hf O Hf O O Hf O O Hf Hf O O Hf Hf O O Hf Hf O O O O Hf O O Hf O Hf O O Hf O O O O O O O Hf O O O O Hf Hf O O O O O Hf Hf O O O O O O O O Hf Hf O Ho O O O O O U O Ho Ho O O Ho U O O O O O O Ho Ho", "tags": "10110101010010101001100110010000001010010001110011011111001011010101111012222222211112211112212111111122111221212121221211121121221112221212222211111111111111111111111", "positions_angstrom": [[3.464, 2.272, 11.561], [0.029, 0.477, 6.027], [5.845, 5.391, 13.745], [1.325, 1.116, 9.677], [0.359, 4.674, 5.387], [9.274, 2.648, 10.824], [9.82, 3.483, 7.409], [8.336, 1.402, 11.477], [0.684, 6.24, 7.597], [6.807, 9.85, 11.713], [0.181, 1.954, 5.375], [3.672, 9.9, 7.679], [9.824, 7.806, 9.747], [10.15, 7.222, 5.398], [4.291, 4.099, 9.244], [7.643, 7.976, 5.476], [10.204, 6.405, 8.91], [6.54, 6.491, 7.274], [8.519, 3.264, 5.107], [4.269, 5.502, 13.881], [3.879, 9.606, 10.375], [5.299, 6.483, 8.286], [2.772, 0.63, 7.077], [5.344, 3.952, 17.411], [8.156, 10.338, 10.999], [7.267, 3.893, 7.329], [9.726, 9.904, 8.547], [2.302, 6.251, 9.987], [4.418, 3.445, 7.778], [9.18, 8.419, 5.903], [9.658, 9.838, 5.227], [4.358, 3.107, 6.208], [4.987, 6.878, 5.196], [2.139, 1.494, 8.305], [2.209, 7.424, 12.632], [1.559, 10.446, 6.235], [5.488, 2.572, 14.954], [0.732, 6.16, 5.967], [6.57, 6.749, 5.686], [5.156, 7.977, 8.869], [3.713, 6.039, 5.858], [9.44, 8.628, 7.522], [3.912, 6.239, 7.462], [4.381, 2.978, 10.388], [3.763, 8.837, 8.996], [9.854, 10.031, 17.408], [8.556, 4.02, 8.284], [9.779, 0.637, 7.471], [2.716, 3.257, 12.54], [9.262, 6.958, 12.29], [2.232, 6.563, 5.465], [0.086, 2.081, 10.083], [5.43, 5.281, 9.368], [9.272, 9.41, 11.726], [8.317, 3.216, 9.641], [10.042, 8.003, 11.37], [7.074, 5.351, 5.036], [8.817, 5.601, 8.607], [9.476, 3.662, 12.007], [9.993, 3.36, 5.798], [0.71, 5.866, 10.079], [2.373, 1.242, 10.892], [3.708, 4.437, 5.51], [0.609, 10.137, 9.418], [3.584, 1.677, 6.119], [6.572, 4.112, 12.959], [7.146, 3.866, 5.704], [2.885, 4.865, 9.424], [2.583, 7.659, 9.182], [8.381, 10.201, 9.421], [1.141, 2.16, 16.671], [5.812, 2.971, 5.474], [0.406, 2.985, 19.648], [0.74, 6.963, 23.604], [7.743, 6.962, 23.596], [4.243, 0.344, 22.126], [5.992, 3.008, 23.226], [7.742, 0.346, 22.128], [5.992, 4.479, 21.834], [9.494, 7.007, 21.641], [9.491, 3.008, 23.233], [10.085, 2.534, 17.1], [5.786, 9.874, 16.291], [8.621, 5.25, 19.642], [8.147, 9.638, 18.327], [5.993, 7.006, 21.641], [9.493, 4.479, 21.842], [0.003, 6.598, 15.516], [3.309, 8.399, 13.333], [4.25, 6.118, 19.955], [9.734, 6.888, 19.429], [7.743, 5.594, 22.123], [7.738, 4.156, 23.654], [1.387, 8.098, 15.961], [0.743, 5.596, 22.129], [4.103, 5.383, 17.982], [6.606, 5.182, 15.257], [0.846, 8.572, 19.173], [7.468, 6.412, 16.659], [2.314, 2.471, 19.631], [9.613, 6.629, 17.377], [7.362, 2.555, 18.716], [2.489, 1.759, 21.644], [2.491, 9.732, 21.842], [9.127, 3.489, 18.753], [7.948, 7.981, 19.479], [4.056, 8.719, 20.132], [0.74, 0.346, 22.129], [5.994, 1.756, 21.643], [5.711, 7.77, 19.649], [2.488, 7.01, 21.645], [4.593, 1.368, 12.355], [4.242, 5.594, 22.125], [6.614, 6.688, 13.154], [4.244, 6.961, 23.599], [8.072, 2.235, 14.873], [9.491, 9.73, 21.837], [4.243, 4.154, 23.652], [2.041, 3.241, 15.999], [5.993, 9.728, 21.837], [5.897, 1.093, 19.214], [7.686, 0.277, 19.955], [0.93, 6.024, 20.008], [0.742, 1.713, 23.604], [8.137, 4.423, 17.108], [9.313, 0.721, 15.714], [2.492, 3.008, 23.229], [5.969, 6.493, 18.068], [7.741, 9.404, 23.654], [0.739, 9.406, 23.655], [6.092, 10.074, 14.309], [5.298, 7.67, 15.671], [2.49, 7.562, 19.711], [2.491, 8.258, 23.23], [4.243, 9.403, 23.653], [0.742, 4.156, 23.656], [-0.044, 4.862, 14.698], [7.742, 1.713, 23.603], [7.401, 8.5, 16.708], [4.241, 1.712, 23.598], [2.492, 4.48, 21.84], [9.492, 1.759, 21.647], [5.992, 8.256, 23.226], [9.491, 8.257, 23.227], [5.31, 1.25, 17.279], [8.67, 5.113, 13.298], [0.888, 0.833, 15.728], [9.151, 9.855, 14.443], [3.653, 9.571, 16.227], [3.257, 7.389, 17.865], [1.894, 1.41, 17.975], [3.38, 7.63, 15.573], [2.855, 6.456, 11.511], [4.688, 9.744, 12.264], [2.342, 4.402, 14.248], [1.628, 6.597, 13.908], [5.942, 9.576, 18.518], [1.489, 9.8, 17.366], [6.676, 2.919, 16.424], [7.562, 0.544, 16.814], [8.685, 6.927, 14.92], [1.052, 8.259, 11.871], [3.09, 5.67, 16.151], [3.062, 4.03, 18.891], [4.077, 1.128, 19.962], [7.784, 8.528, 13.528], [6.596, 1.948, 13.183]]}, "notes_on_the_results": {"known_limit": "Where our DFT code holds a lanthanide's 4f shell in the core, it uses pslibrary's PAW files with an added f projector. That projector was set by agreement with VASP, so a repeat in VASP isn't wholly independent. "}, "run_times": ["melt and quench of 2 cells with the learned potential PET-MAD, 64 runs (167 atoms): 2,405 to 5,706 s each on 4 vCPUs (AMD EPYC, Intel Xeon).", "r²SCAN relaxation in our DFT code, 128 runs (167 atoms): 357 to 2,439 s each on 16 vCPUs (AMD EPYC, Intel Xeon).", "HSE06 single point in our DFT code, 4 runs (167 atoms): 671 to 1,507 s each on 16 vCPUs (AMD EPYC, Intel Xeon)."]}